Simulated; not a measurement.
{"fragment": "CH2CHCH", "formula": "C3H4", "covered_by": "O*, 9 in the cell, or 7.8 a nm²", "face": "NiSi₂(111)", "about": "Part of a network of reactions for the thermal atomic layer deposition of NiSi2 on itself. The slab was cut from the crystal at rev-vdW-DF2's lattice (a = 5.437 Å), and is 10.9 Å thick, with its lowest 50% of atoms held and Si outermost. In rev-vdW-DF2 it had the lowest surface energy of 18 endings of 9 low-index faces that aren't polar, each in its smallest cell, at chemical potentials midway between those of the film's equilibria with its two neighbouring solids. In rev-vdW-DF2's tests of this slab with Cl, CO and an adatom, a finer k-mesh than the energies' moved an energy of adsorption by up to 0.02 eV (2.5%), a wider cell (where the site was the same) by 0.009 eV (1.1%), and more held layers by 0.01 eV (1.2%), where the percentages are of those energies' mean size.", "method": "Plane-wave PAW DFT in our DFT code. rev-vdW-DF2 made the structures and vibrations, from starts that learned potentials proposed, and r²SCAN+rVV10, optB88-vdW and RPBE are single points on those structures. optB88-vdW is close kin to rev-vdW-DF2, so their agreement shows little. RPBE has no dispersion, so it binds large fragments too weakly, to the slab and to each other. A star marks what is adsorbed. Energies are electronic, with no zero-point energy unless they say so. PET-MAD ran with D3 dispersion. The slab is Ni36Si72, with its lowest 54 atoms held, in a cell of 1.15 nm² by 27.5 Å, with a dipole correction. Its k-mesh is 2×2 shifted for structures and 3×3 shifted for energies, which are extrapolated from a Gaussian smearing of 0.2 eV. Each energy had a search for lower electronic states. rev-vdW-DF2's also tested for a magnet, and the other methods have spin only where it found one. In a bond or a structure the slab's atoms are marked (s) and the layer's (l), and z is from the slab's highest atom under the layer alone. Atoms count as bonded within 1.22 times the sum of their covalent radii plus 0.1 Å, and hollows of different stacking aren't told apart. Wavenumbers are with the slab held still, so by the reduced mass the stretch of a bond to one of its atoms is too low, by up to about half where that atom is much the lighter. The layer is held still too, so the stretch of a heavy atom's bond to one of its light atoms can be several times too low. The layer's copies are spectators, and whatever the equation names is added to them. Every structure has that same count, which stay whole on the slab but are arranged anew, and its energy is taken against the layer alone, as its own search arranged it, which needn't be the lowest way. What is added can squeeze the spectators into the rest of a small cell, which can cost more than on a wide face at this coverage. Only a metal atom that is added, bare or in a complex, may bond to spectators, and not if one of its ligands is their like. Any other bond to one counts as another species, and so as another step. Whether such a layer would form, or last at a process's temperature, isn't tested here.", "the_layer_alone_in_rev-vdW-DF2": {"copies_by_their_bonds": {"O to 1 Ni and 1 Si": 5, "O to 2 Si": 3, "O to 1 Ni and 2 Si": 1}, "copies_under_a_slab_atom": 1, "it_rebuilds_the_face": "It moves atoms of the slab by up to about 1.8 Å."}, "known_errors": ["Against 9 binding energies of H, O and small molecules on Ru, Rh and Ir, derived from measurements, the mean absolute error was 0.33 eV (29% of the mean size) in rev-vdW-DF2, 0.49 (43%) in r²SCAN+rVV10, 0.33 (29%) in optB88-vdW and 0.29 (25%) in RPBE. In rev-vdW-DF2, all of them were too strong. RPBE's error is mostly that of NH₃ and two alkanes, which it binds too weakly or not at all. In rev-vdW-DF2, 7 differences between them of over 0.2 eV (0.61 on average) were 25% off, and 100% had the right sign. So rev-vdW-DF2 missed our pass mark (0.2 eV and 25%, with differences under 50% off and 85% right in sign). Trends between faces are barely tested. No measured case had a halogen, a precursor or a large ligand, or was on Mo or a compound.", "That check is of clean faces. Among spectators only two values were checked, water's binding among O on Ru and CO's barrier to burning among O on Rh (with 0.44 of a layer, against the measured 0.5), and the mean absolute error was 0.18 eV (20% of the mean size) in rev-vdW-DF2, 0.33 (37%) in r²SCAN+rVV10, 0.18 (21%) in optB88-vdW and 0.27 (30%) in RPBE. These are too few for a pass.", "A lower arrangement may exist. A fragment that is no step's reactant has seldom had such a start.", "Of 161 random states and tops on covered faces, a search twice as long from another seed found one lower by over 0.1 eV for 29 (18%), by 1.12 eV at most, and only a higher one for 25. It found one for 1 of the 2 that had none.", "In 14 random cases with no spin in the narrower cells, VASP's r²SCAN+rVV10 gave the saddles' heights over their two ends within 0.008 eV of this program's on average (1.0% of their mean size), and 0.04 eV at worst."], "search": "The learned potential PET-MAD relaxed 121 starts, and then 96 changes to the lowest. Some were set aside, as one of the slab's atoms left its site (31 starts); it bonded to a spectator (14 starts); it broke up (3 starts). Another learned potential relaxed the lowest again. DFT relaxed 1 of the proposed structures.", "reaction": "3 CH4(g) → CH2CHCH* + 4 H2(g)", "its_energy_eV": {"covered": {"r²SCAN+rVV10": 3.9, "optB88-vdW": 3.63, "RPBE": 4.95, "signs": "agree"}, "clean": {"rev-vdW-DF2": 2.73, "r²SCAN+rVV10": 2.93, "optB88-vdW": 2.64, "RPBE": 3.55}}, "rise_from_the_clean_face_eV": {"r²SCAN+rVV10": 0.97, "optB88-vdW": 0.99, "RPBE": 1.39, "signs": "agree"}, "in_rev-vdW-DF2": {"bonded": "C to 2 Ni and 1 Si; C to 1 Si (×2)", "bonded_on_the_clean_face": "C to 1 Si (×2)", "bonds_to_the_slab_Å": {"C1–Si(s)": [1.97], "C1–Ni(s)": [2.14, 2.15], "C3–Si(s)": [1.98], "C5–Si(s)": [1.9]}, "own_bonds_Å": {"C1–H2": 1.1, "C1–C3": 1.56, "C3–H4": 1.11, "C3–C5": 1.55, "C5–H6": 1.1, "C5–H7": 1.1}, "bader_charge_e": -1.92, "bader_charges_e": {"C1": -0.86, "H2": 0.06, "C3": -0.56, "H4": 0.02, "C5": -0.64, "H6": 0.02, "H7": 0.03}, "work_function_eV": {"the_layer_alone": 5.38, "with_it": 5.23}, "to_the_nearest_spectators_Å": ["C5–O(l) 2.77", "H2–O(l) 2.90", "C1–O(l) 2.97"], "structure_Å": "C1 0.00 0.00 0.04; H2 -0.77 -0.33 0.76; C3 1.11 0.83 0.77; H4 1.64 0.19 1.51; C5 0.42 1.95 1.59; H6 -0.24 1.47 2.33; H7 1.14 2.58 2.13; Ni(s) -0.81 1.45 -1.31; Ni(s) -0.63 -0.86 -1.82; Si(s) 1.19 -1.46 -0.54; Si(s) 2.50 1.19 -0.58; Si(s) -0.61 3.00 0.39; O(l) 0.39 4.37 0.25; O(l) -3.23 -1.68 0.01; O(l) 1.23 -2.64 0.62"}, "doubts": ["Some of these results are doubtful; see the notes after them."], "notes_on_the_results": {"doubts": ["CH2CHCH*, with the layer, moves an atom of the slab by about 2.31 Å, so it doesn't simply lie on the face as that was cut."]}, "run_times": ["a search for a fragment's layers with the learned potential PET-MAD (126 atoms): 10,019 s on 16 vCPUs (AMD EPYC).", "anneals by molecular dynamics, and relaxations with a learned potential, and not DFT (117 atoms): 36 s on one shared H100.", "relaxations with a learned potential, and not DFT, 2 runs (117 to 124 atoms): 1 s each on one shared H100.", "rev-vdW-DF2 relaxation of a slab in our DFT code, 6 runs (117 to 124 atoms): 93 to 462 s each on 16 vCPUs (AMD EPYC, Intel Xeon).", "rev-vdW-DF2 single point on a slab in our DFT code, with a search for lower electronic states, 5 runs (117 to 124 atoms): 25 to 637 s each on 16 vCPUs (AMD EPYC, Intel Xeon).", "a search for a fragment's poses with the learned potential PET-MAD (115 atoms): 805 s on 16 vCPUs (Intel Xeon).", "a search for a fragment's poses among spectators with the learned potential PET-MAD (124 atoms): 1,768 s on 16 vCPUs (AMD EPYC).", "r²SCAN+rVV10 single point on a slab in our DFT code, with a search for lower electronic states, 3 runs (117 to 124 atoms): 211 to 339 s each on 16 vCPUs (AMD EPYC, Intel Xeon).", "optB88-vdW single point on a slab in our DFT code, with a search for lower electronic states, 3 runs (117 to 124 atoms): 67 to 87 s each on 16 vCPUs (AMD EPYC, Intel Xeon).", "RPBE single point on a slab in our DFT code, with a search for lower electronic states, 3 runs (117 to 124 atoms): 41 to 192 s each on 16 vCPUs (AMD EPYC, Intel Xeon).", "rev-vdW-DF2 force constants of an adsorbate by finite differences in our DFT code, 2 runs (124 atoms): 705 to 1,155 s each on 16 vCPUs (Intel Xeon)."]}